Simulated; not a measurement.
{"formula": "La2Au2Sn", "space_group": "P4/mbm", "property": "relaxed structure and formation energy", "method": {"name": "r²SCAN", "program": "our DFT code", "known_error": "On alloys and other crystals with few anions or none in our tests, it missed measured formation enthalpies by 0.05 eV per atom and volumes by 1.5% on average. Its competing phases and elements may have used any of our builds. Put on one zero, their energies agreed within 0.13 meV per atom in nine of ten, but about one magnetic run in fifty ended in another state."}, "notes": ["A learned potential took the relaxation's first steps, and DFT finished it. No distortion of lower symmetry was looked for, except any that an order of spins or orbitals brings, so the crystal may be unstable against one.", "The values with spin–orbit coupling rest on a further run, with no atom moved. All the others leave it out. In our tests on six compounds, our DFT code and VASP differed by 0.01 eV per atom on average in the coupling's effect on the formation energy.", "The hull is built from a list of measured and predicted phases of these elements, in the same method. Most of those were relaxed by a learned potential and then loosely by DFT, which in a few left the potential's cell as it was.", "In our tests the cohesive energies of 22 transition metals missed by 0.4 eV per atom on average, and a compound carries its elements' errors in proportion.", "The states at the Fermi level are averaged over about 0.1 eV.", "The formation energy is relative to double hcp La, fcc Au and grey Sn.", "Our list of phases has no other structure of this formula, so none was compared.", "r²SCAN puts grey tin, the reference for Sn, about 0.1 eV per atom too far below white tin, the metal (against the real difference in Mehl et al., arXiv:2010.07168). So a metal's formation energy can be about 0.1 eV too high for each Sn atom, as our fit to measured intermetallics also finds, with a wide scatter. That changes its energy above the hull only where elemental Sn is a competing phase."], "values": {"formation_energy_eV_per_atom": -0.925, "energy_above_hull_meV_per_atom": 8, "cohesive_energy_eV_per_atom": 4.52, "band_gap_eV": 0.0, "states_at_fermi_level_per_eV_per_atom": 0.5, "unenhanced_sommerfeld_coefficient_mJ_per_K2_per_mol_of_atoms": 1.19, "density_g_per_cm3": 9.83, "volume_Å3_per_atom": 26.72, "magnetic_order": "none", "formation_energy_with_spin_orbit_eV_per_atom": -0.942, "band_gap_with_spin_orbit_eV": 0.0, "states_at_fermi_level_with_spin_orbit_per_eV_per_atom": 0.49, "dimensions_of_bonding": 3, "is_polar": false, "nearest_neighbours_Å": {"Au–Au": 2.86, "La–Au": 3.06, "Au–Sn": 3.22}, "neighbours": {"La": "6 Au (2 at 3.06 and 4 at 3.19 Å), 4 Sn at 3.62 Å and 3 La (2 at 4.03 and 1 at 4.04 Å)", "Au": "1 Au at 2.86 Å, 6 La (2 at 3.06 and 4 at 3.19 Å) and 2 Sn at 3.22 Å", "Sn": "4 Au at 3.22 Å and 8 La at 3.62 Å"}, "lowest_mixture_of_other_formulas": [{"formula": "LaAuSn", "space_group": "P6_3mc", "share_of_atoms": 0.6, "formation_energy_eV_per_atom": -0.956, "structure_is_from": "the Materials Project"}, {"formula": "LaAu", "space_group": "Cmcm", "share_of_atoms": 0.4, "formation_energy_eV_per_atom": -0.9, "structure_is_from": "the Materials Project"}], "energy_above_that_mixture_meV_per_atom": 8}, "structure": {"cell": {"a": 8.141, "c": 4.031}, "sites": [["La", "4g", 0.1757, 0.6757, 0], ["Au", "4h", 0.3758, 0.8758, 0.5], ["Sn", "2b", 0, 0, 0.5]], "relaxed_in": "r²SCAN", "before_relaxation": {"source": "a calculated one from the Open Quantum Materials Database", "space_group": "P4/mbm", "cell": {"a": 8.179, "c": 4.02}, "sites": [["La", "4g", 0.1751, 0.6751, 0], ["Au", "4h", 0.3752, 0.8752, 0.5], ["Sn", "2b", 0, 0, 0.5]]}}, "notes_on_the_results": {"notes": ["The relaxed crystal is itself among the listed phases, one built by analogy.", "No lower state came from starting with parallel spins."]}, "run_times": {"relaxation_and_ground_state": ["The learned potential PET-MAD, first guess at the structure, which DFT may not use (10 atoms): 19 s on 4 vCPUs (AMD EPYC).", "Our DFT code, r²SCAN single point, 5 runs (10 atoms): from 12 s (108 k-points, light settings) to 27 s (350 k-points) on 4 vCPUs (AMD EPYC), summing to 91 s.", "Our DFT code, r²SCAN relaxation, 2 runs (10 atoms): 10 s (350 k-points, 4 steps) and 12 s (160 k-points, 6 steps) on 16 vCPUs (AMD EPYC).", "Our DFT code, r²SCAN single point with band energies (10 atoms, 160 k-points, bands at 108 k-points): 12 s on 16 vCPUs (AMD EPYC).", "Our DFT code, r²SCAN single point with density of states (10 atoms, 64 k-points, 512-point k-mesh for the density of states): 25 s on 4 vCPUs (AMD EPYC).", "Our DFT code, r²SCAN+SOC single point with density of states (10 atoms, 64 k-points, 512-point k-mesh for the density of states): 18 s on 16 vCPUs (AMD EPYC).", "Together these used 23 vCPU-minutes."]}}